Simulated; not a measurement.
{"formula": "Zr2TaTe6", "space_group": "C2/m", "property": "optical response and colour of a metal", "method": {"name": "r²SCAN+rVV10", "program": "dft", "known_error": "In our tests on 21 metals, its reflectance near 633 nm missed the measured one by 4 percentage points in the median, but by 19 to 28 in copper, TiN and AuAl₂, and in an earlier test by 38 in VN."}, "notes": ["The spectrum is that of independent particles, without local fields or spin–orbit coupling. The free electrons' damping isn't calculated, but taken as 0.1 eV. The transitions between bands are smeared by 0.1 eV, and their lifetimes, which would smooth peaks and dips, are left out.", "A reflectance is a flat surface's at normal incidence, and the colour is that of its mirror reflection in daylight. They and ε are means over polarisations. The film is free-standing and has that mean ε, and the sunlight is AM1.5G. The sphere is far smaller than the wavelength, and a value for a range is a mean over photon energy. The dip is the lowest clear local minimum from 390 to 750 nm, and its place is only rough.", "Local fields would change ε most for light polarised perpendicular to its layers.", "The lowest plasmon is taken as the first energy at which ε₁ rises through zero with an ε₂ under 2, or under 5 if that zero is sharp. The strongest peak of energy loss can lie far higher. Over 8 eV ε₁ often grazes zero, so the plasmon can be many eV wide, and another zero could have counted. Its energy hasn't been tested against measurement."], "structure": {"cell": {"a": 15.186, "b": 3.877, "c": 9.548, "beta": 108.9}, "sites": [["Zr", "4i", 0.3343, 0, 0.6683], ["Ta", "2a", 0, 0, 0], ["Te", "4i", 0.02, 0, 0.3032], ["Te", "4i", 0.311, 0, 0.3547], ["Te", "4i", 0.3619, 0, 0.9819]], "relaxed_in": "r²SCAN+rVV10", "starting_structure": "a calculated one from the Alexandria database"}, "values": {"unscreened_plasma_energy_of_free_electrons_eV": 2.95, "least_unscreened_plasma_energy_over_polarisations_eV": 1.15, "polarisation_of_plasmon_and_onset": "in the direction in which the crystal conducts best", "lowest_plasmon_eV": 17.51, "interband_onset_eV": null, "reflectance_percent": {"450 nm": 28, "550 nm": 28, "633 nm": 40, "650 nm": 42}, "permittivity_at_633_nm": {"ε1": 1.6, "ε2": 6.4}, "dip_in_reflectance": {"wavelength_nm": 520, "reflectance_percent": 26}, "interband_ε2": {"0.5 eV": 13, "0.75 eV": 18, "1 eV": 18, "1.25 eV": 17, "1.5 eV": 13, "2 eV": 6.1, "3 eV": 6.1, "5 eV": 11}, "colour_CIELAB": {"L*": 62, "a*": 10, "b*": 4, "C*": 11}, "sunlight_absorbed_by_an_opaque_piece_percent": 58, "daylight_through_a_10_nm_film_percent": 57, "width_of_hyperbolic_range_eV": 0.23, "absorption_of_a_small_sphere_in_water_um2_per_um3": {"400 to 700 nm": 18, "700 to 1350 nm": 7.1}, "mean_interband_ε2_from_800_to_2500_nm": 16}, "ground_state": {"method": "r²SCAN+rVV10", "program": "dft", "energy_above_hull_meV_per_atom": 29, "magnetic_order": "none"}, "notes_on_the_results": {"notes": ["The free electrons' plasma energy is 2.95 eV (3.5 along b, 3.5 at 44° from c and 1.2 at 25° from a). The plasmon is given for light polarised in the direction in which the crystal conducts best. That polarisation's ε₁ first rises through zero at 0.90 eV, but with an ε₂ of 23 that is too damped to count as a plasmon. The lowest zero that is sharp, or has little loss, is the plasmon at 17.51 eV.", "Up to 8 eV, the mean ε₂ of the transitions between bands has a local peak of 11 at 4.0 eV. For light polarised in the direction in which the crystal conducts best, the ε₂ of the transitions between bands is already over 1 at 0.3 eV, the lowest energy that is looked at, so no onset is given. A clear window, in which it stays under 1 just above the plasmon, is looked for only where the plasmon lies under 5 eV.", "At 633 nm, by axis, ε is −2.5 + 6.5i along b, −1.9 + 6.5i at 45° from c and 9.2 + 6.4i at 26° from a. Depending on the polarisation, the reflectance runs from 31 to 45%, a contrast of 14 points.", "Between 0.5 and 5 eV, a small sphere of it in water absorbs with its most prominent peak at 2.01 eV, where its cross-section for each volume is 23 μm² per μm³ and ε is −1.7 + 6.1i for the polarisation that absorbs most. By 5 eV that cross-section has risen further, to 41. The sphere's plasmon needs ε₁ near −3.5 and a small ε₂.", "From 0.32 eV to 0.55 eV the crystal is hyperbolic: ε₁ is negative for one polarisation and positive for another, and in both larger in size than ε₂. The loss matters least at 0.40 eV, where ε is −73 + 36i at 45° from c and 13 + 4.6i at 26° from a. Its lower end is set by the positive ε₁, and just beyond it ε is 5.6 + 6.9i at 26° from a. Its upper end is set by the negative ε₁, and just beyond it ε is −22 + 23i at 46° from c."]}, "run_times": {"this_property": ["r²SCAN+rVV10 single point with independent-particle optics (9 atoms, 288 k-points, 156 bands, k·p interpolation between the k-points): 60 s on 16 vCPUs (AMD EPYC)."]}}